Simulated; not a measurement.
{"formula": "Sr3CaLa2Te6", "space_group": "C2/m", "property": "Bader charges", "method": {"name": "r²SCAN+rVV10, with Bader's analysis of the density", "program": "our DFT code", "known_error": "In our tests on over 100 crystals, our DFT code's and VASP's mean charges of an element differed by 0.01 e in the median, and by about 0.3 e at most, in perchlorates, where our DFT code's match a calculation with all the electrons."}, "notes": ["A Bader charge is not an oxidation state: in a salt it's usually smaller, and in an alloy it also counts how the atoms share the space.", "Our own script averages the atoms' charges, and gives any maximum of the density on a bond between two like atoms of a non-metal or metalloid to those atoms.", "Electrons between the atoms, as in an electride, count as an atom's unless the density has a maximum there.", "The values leave out spin–orbit coupling."], "structure": {"cell": {"a": 20.179, "b": 4.593, "c": 9.28, "beta": 103.77}, "sites": [["Sr", "2a", 0, 0, 0], ["Sr", "4i", 0.3333, 0, 0.664], ["Ca", "2c", 0, 0, 0.5], ["La", "4i", 0.332, 0, 0.1617], ["Te", "4i", 0.1638, 0, 0.5873], ["Te", "4i", 0.1667, 0, 0.0845], ["Te", "4i", 0.4982, 0, 0.2585]], "relaxed_in": "r²SCAN+rVV10", "starting_structure": "a calculated one from the Alexandria database"}, "values": {"mean_charges_e": {"Sr": 1.43, "Ca": 1.47, "La": 1.58, "Te": -1.49}, "mean_basin_volumes_Å3": {"Sr": 20.3, "Ca": 15.2, "La": 24.9, "Te": 48.6}}, "ground_state": {"method": "r²SCAN+rVV10", "program": "our DFT code", "energy_above_hull_meV_per_atom": 37, "magnetic_order": "none"}, "run_times": {"this_property": ["Our DFT code, r²SCAN+rVV10 single point with Bader charges (12 atoms, 240 k-points): 25 s on 16 vCPUs (AMD EPYC)."]}}